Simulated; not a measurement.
{"formula": "Ca3AlAs3", "space_group": "Cmce", "property": "effective masses", "method": {"name": "r²SCAN+rVV10 without spin–orbit coupling or phonons, as the bare bands' conductivity masses, averaged over each edge's carriers at 300 K", "program": "The DFT code and BoltzTraP2 26.3.1", "known_error": "In our tests against HSE06 with spin–orbit coupling, r²SCAN's mean masses were 8% off for the electrons of 12 semiconductors and 13% off for the holes of nine, which were mostly too light."}, "notes": ["A carrier's mass is the harmonic mean over directions.", "The distance to the next band is the least at one k-point, among the states within 0.1 eV of the edge.", "The remaining notes are on the crystal's structure and ground state.", "The gap in r²SCAN+rVV10 is typically 20 to 30% too narrow, by our tests."], "caution": "The crystal's structure or ground state is in some doubt; see the notes after the results.", "structure": {"cell": {"a": 18.314, "b": 6.319, "c": 12.086}, "sites": [["Ca", "8f", 0, 0.1757, 0.1501], ["Ca", "16g", 0.1781, 0.1866, 0.8684], ["Al", "8d", 0.4138, 0, 0], ["As", "8f", 0, 0.2193, 0.3925], ["As", "16g", 0.1606, 0.2166, 0.6228]], "relaxed_in": "r²SCAN+rVV10", "starting_structure": "a guess, made by putting other elements into another crystal's structure, and relaxing or resizing it with learned potentials"}, "values": {"electron_mass_mₑ": 0.57, "electron_masses_by_direction_mₑ": {"along b": 0.49, "along c": 0.52, "along a": 0.77}, "electron_density_of_states_mass_mₑ": 0.55, "effective_density_of_conduction_states_at_300_K_per_cm3": 1e+19, "conduction_bottom_at": "Γ", "distance_to_the_next_conduction_band_eV": 0.39, "hole_mass_mₑ": 1.1, "hole_masses_by_direction_mₑ": {"along c": 0.88, "along a": 1.3, "along b": 1.4}, "hole_density_of_states_mass_mₑ": 1.5, "effective_density_of_valence_states_at_300_K_per_cm3": 4.6e+19, "valence_top_at": "Γ", "distance_to_the_next_valence_band_eV": 0.0}, "ground_state": {"method": "r²SCAN+rVV10", "program": "dft", "energy_above_hull_meV_per_atom": 27, "magnetic_order": "none"}, "notes_on_the_results": {"notes": ["The remaining notes are on the crystal's structure and ground state.", "The crystal lies 27 meV per atom above another structure of this formula, one from the Materials Project in space group Pnma."]}, "run_times": {"this_property": ["r²SCAN+rVV10 single point with band energies, 6 runs (28 atoms, 16 k-points): from 18 s (bands at 28 k-points) to 85 s (bands at 320 k-points) on 16 vCPUs (AMD EPYC), summing to 5.5 min.", "BoltzTraP2, band interpolation and Boltzmann transport (28 atoms, 9 bands, 419 irreducible k-points): 7 s on 4 vCPUs (Intel Xeon).", "Together these used 89 vCPU-minutes."]}}